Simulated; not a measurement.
{"formula": "Sr5Al3F19", "space_group": "I4/m", "property": "spin–orbit splittings at the band edges", "method": {"name": "r²SCAN with spin–orbit coupling", "program": "dft", "known_error": "In our tests on 11 semiconductors with no atom heavier than tellurium, r²SCAN's split-off energies were typically 5% under the measured ones (in Carrier and Wei, arXiv:cond-mat/0403409), while its gaps are usually too narrow, and its spin splittings have had only one test against measurement (Sakano et al., arXiv:1205.3005)."}, "notes": ["The bands, and so the gap, were made self-consistent with spin–orbit coupling, with no atom moved.", "The crystal has an inversion, which with time reversal keeps every level twofold, so no band's spins are split.", "Coordinates of k are in the reciprocal axes of the conventional cell.", "The remaining notes are on the crystal's structure and ground state.", "The gap of a halide in r²SCAN is typically 25 to 35% too narrow, by our tests."], "values": {"r²SCAN_gap_without_the_coupling_eV": 7.94, "r²SCAN_gap_with_the_coupling_eV": 7.94, "valence_top_at": "near k = (0.08, 0, 0.42)", "conduction_bottom_at": "Γ", "valence_spin_splitting_meV": 0, "valence_spin_splitting_coefficient_α_eV_Å": 0, "conduction_spin_splitting_meV": 0, "conduction_spin_splitting_coefficient_α_eV_Å": 0}, "structure": {"cell": {"a": 14.052, "c": 7.151}, "sites": [["Sr", "4d", 0, 0.5, 0.25], ["Sr", "8h", 0.0544, 0.2178, 0], ["Sr", "8h", 0.2535, 0.4239, 0], ["Al", "4e", 0, 0, 0.2523], ["Al", "8h", 0.1788, 0.6593, 0], ["F", "2a", 0, 0, 0], ["F", "2b", 0, 0, 0.5], ["F", "8h", 0.0728, 0.3831, 0], ["F", "8h", 0.1151, 0.5476, 0], ["F", "8h", 0.2327, 0.2457, 0], ["F", "16i", 0.047, 0.8818, 0.2406], ["F", "16i", 0.0949, 0.7009, 0.1748], ["F", "16i", 0.1051, 0.2441, 0.3276]], "relaxed_in": "r²SCAN", "starting_structure": "a calculated one from the Materials Project"}, "ground_state": {"method": "r²SCAN", "program": "dft", "energy_above_hull_meV_per_atom": 12, "magnetic_order": "none"}, "notes_on_the_results": {"notes": ["Without the coupling, neither edge is a threefold level that lies clear of the other bands, so no split-off energy is given."]}, "run_times": {"this_property": ["r²SCAN+SOC single point with band energies (54 atoms, 24 k-points, with a search for the band edges over many further k-points): 62 s on 16 vCPUs (AMD EPYC)."]}}